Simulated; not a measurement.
{"step": "HCHO* → CH2* + O*", "covered_by": "PF3*, 3 in the cell, or 2.9 a nm²", "face": "Ru(0001)", "about": "Part of a network of reactions for the thermal atomic layer deposition of Ru on itself. The slab was cut from the crystal at rev-vdW-DF2's lattice (a = 2.711, c = 4.276 Å), and is 6.4 Å thick, with its lowest 50% of atoms held. In rev-vdW-DF2's tests of this slab with Cl, CO and an adatom, a finer k-mesh than the energies' moved an energy of adsorption by up to 0.01 eV (0.5%), a wider cell (where the site was the same) by 0.01 eV (0.6%), and more held layers by 0.07 eV (3.3%), where the percentages are of those energies' mean size.", "method": "Plane-wave PAW DFT in our DFT code. rev-vdW-DF2 made the structures and vibrations, from starts that learned potentials proposed, and r²SCAN+rVV10, optB88-vdW and RPBE are single points on those structures. optB88-vdW is close kin to rev-vdW-DF2, so their agreement shows little. RPBE has no dispersion, so it binds large fragments too weakly, to the slab and to each other. A star marks what is adsorbed. Energies are electronic, with no zero-point energy unless they say so. PET-MAD ran with D3 dispersion. The slab is Ru64, with its lowest 32 atoms held, in a cell of 1.02 nm² by 22.5 Å, with a dipole correction. Its k-mesh is 2×2 shifted for structures and 3×3 shifted for energies, which are extrapolated from a Gaussian smearing of 0.2 eV. Each energy had a search for lower electronic states. rev-vdW-DF2's also tested for a magnet, and the other methods have spin only where it found one. In a bond or a structure the slab's atoms are marked (s) and the layer's (l), and z is from the slab's highest atom under the layer alone. Atoms count as bonded within 1.22 times the sum of their covalent radii plus 0.1 Å, and hollows of different stacking aren't told apart. Wavenumbers are with the slab held still, so by the reduced mass the stretch of a bond to one of its atoms is too low, by up to about half where that atom is much the lighter. The layer is held still too, so the stretch of a heavy atom's bond to one of its light atoms can be several times too low. The layer's copies are spectators, and whatever the equation names is added to them. Every structure has that same count, which stay whole on the slab but are arranged anew, and its energy is taken against the layer alone, as its own search arranged it, which needn't be the lowest way. What is added can squeeze the spectators into the rest of a small cell, which can cost more than on a wide face at this coverage. Only a metal atom that is added, bare or in a complex, may bond to spectators, and not if one of its ligands is their like. Any other bond to one counts as another species, and so as another step. Whether such a layer would form, or last at a process's temperature, isn't tested here. Each reactant and product is at its lowest found, in a cell of its own with the whole layer.", "the_layer_alone_in_rev-vdW-DF2": {"copies_by_their_bonds": {"P to 1 Ru": 3}}, "search": "The learned potential PET-MAD began 18 scans and 40 guesses with the bonds half made, tried tops in 112 further arrangements of the spectators, and refined the lowest. DFT tried 3 of its lowest paths, and a lower one may exist. Moves between sites, of the spectators too, are taken to be faster than the step.", "known_errors": ["Against 15 barriers of small molecules on Ru, Rh, Ir and NiAl, derived from measurements (three are those of functionals that match molecular beams, one of them RPBE), the mean absolute error was 0.41 eV (46% of the mean size) in rev-vdW-DF2, 0.50 (55%) in r²SCAN+rVV10, 0.35 (39%) in optB88-vdW and 0.16 (18%) in RPBE. On average rev-vdW-DF2 put the 7 from the gas 0.56 eV (77%) too low, the 5 splittings on the surface 0.29 eV (31%) too low and the 3 recombinations 0.28 eV (22%) too high. In rev-vdW-DF2, 29 differences between them of over 0.2 eV (0.87 on average) were 58% off, and 86% had the right sign. So rev-vdW-DF2 missed our pass mark (0.2 eV and 25%, with differences under 50% off and 85% right in sign). RPBE met it. Trends between faces are barely tested. No measured case had a halogen, a precursor or a large ligand, or was on Mo or a silicide.", "That check is of clean faces. Among spectators only two values were checked, water's binding among O on Ru and CO's barrier to burning among O on Rh (with 0.44 of a layer, against the measured 0.5), and the mean absolute error was 0.18 eV (20% of the mean size) in rev-vdW-DF2, 0.33 (37%) in r²SCAN+rVV10, 0.18 (21%) in optB88-vdW and 0.27 (30%) in RPBE. These are too few for a pass.", "A lower arrangement may exist. A fragment that is no step's reactant has seldom had such a start.", "Of 161 random states and tops on covered faces, a search twice as long from another seed found one lower by over 0.1 eV for 29 (18%), by 1.12 eV at most, and only a higher one for 25. It found one for 1 of the 2 that had none.", "In 14 random cases with no spin in the narrower cells, VASP's r²SCAN+rVV10 gave the saddles' heights over their two ends within 0.008 eV of this program's on average (1.0% of their mean size), and 0.04 eV at worst."], "outcome": "The top is a saddle that was converged on DFT's forces, with a negative curvature along its mode. DFT relaxations from its two sides gave the structures before and after it. Those could stop at 0.05 eV/Å, so either may be a shelf and no true minimum.", "top_above_the_reactants_eV": {"covered": {"rev-vdW-DF2": 0.87, "r²SCAN+rVV10": 0.93, "optB88-vdW": 0.86, "RPBE": 0.92, "range": "0.07 eV, 8% of their mean size (0.07 eV without RPBE)"}, "clean": {"rev-vdW-DF2": 0.83, "r²SCAN+rVV10": 0.89, "optB88-vdW": 0.82, "RPBE": 0.85}}, "top_above_the_free_molecule_eV": {"covered": {"rev-vdW-DF2": -0.56, "r²SCAN+rVV10": -0.71, "optB88-vdW": -0.55, "RPBE": 0.4, "range": "1.11 eV, 200% of their mean size (0.16 eV without RPBE)", "signs": "differ, but only by RPBE's"}, "clean": {"rev-vdW-DF2": -0.56, "r²SCAN+rVV10": -0.72, "optB88-vdW": -0.54, "RPBE": 0.26}}, "top_above_the_products_eV": {"covered": {"rev-vdW-DF2": 1.92, "r²SCAN+rVV10": 2.12, "optB88-vdW": 1.81, "RPBE": 1.77, "range": "0.35 eV, 18% of their mean size (0.31 eV without RPBE)"}, "clean": {"rev-vdW-DF2": 2.01, "r²SCAN+rVV10": 2.24, "optB88-vdW": 1.9, "RPBE": 1.87}}, "reaction_energy_eV": {"covered": {"rev-vdW-DF2": -1.05, "r²SCAN+rVV10": -1.19, "optB88-vdW": -0.95, "RPBE": -0.85, "range": "0.34 eV, 34% of their mean size (0.24 eV without RPBE)", "signs": "agree"}, "clean": {"rev-vdW-DF2": -1.17, "r²SCAN+rVV10": -1.35, "optB88-vdW": -1.08, "RPBE": -1.02}}, "rise_of_the_top_from_the_clean_face_eV": {"rev-vdW-DF2": 0.0, "r²SCAN+rVV10": 0.01, "optB88-vdW": -0.01, "RPBE": 0.15, "range": "0.16 eV, of values near zero (0.02 eV without RPBE)", "signs": "too near zero to tell"}, "rates": {"about": "By transition-state theory, at kT/h over the highest in free energy of the top and the two sides, with no tunnelling, diffusion or count of equivalent paths. Where two fragments meet, a constant is per site, and is to be multiplied by both coverages. The adsorbate's atoms vibrate harmonically on a rigid slab, with imaginary modes and those under 50 cm⁻¹ raised to that, which understates the entropy of what is loosely bound. They leave out the layer's own vibrations and the entropy of its arrangements.", "°C": [200, 300, 400], "forward": {"rev-vdW-DF2_zero_point_change_to_the_top_eV": -0.08, "rev-vdW-DF2_prefactor_over_the_top_at_300_°C_per_s": "1.3e+13", "log10_rate_constant_per_s": {"rev-vdW-DF2": [4.6, 6.1, 7.2], "r²SCAN+rVV10": [3.9, 5.6, 6.8], "optB88-vdW": [4.6, 6.2, 7.3], "RPBE": [4.1, 5.7, 6.9], "range": [0.7, 0.6, 0.5], "range_without_RPBE": [0.7, 0.6, 0.5]}}, "backward": {"rev-vdW-DF2_zero_point_change_to_the_top_eV": 0.04, "rev-vdW-DF2_prefactor_over_the_top_at_300_°C_per_s": "2.3e+13", "log10_rate_constant_per_s": {"rev-vdW-DF2": [-7.5, -3.8, -1.2], "r²SCAN+rVV10": [-9.7, -5.6, -2.7], "optB88-vdW": [-6.4, -2.9, -0.5], "RPBE": [-6.0, -2.5, -0.1], "range": [3.7, 3.1, 2.6], "range_without_RPBE": [3.3, 2.7, 2.2]}}, "from_the_gas": {"about": "Of an ideal gas that is trapped at every collision, and then either leaves or takes this step, on 15 sites a nm². It assumes a free way to where the path begins, which may be a ready hole in the layer, so the real chance may be orders of magnitude lower.", "collisions_per_site_and_s_at_10_Pa": [15000.0, 13000.0, 12000.0], "log10_chance_per_collision_if_the_way_in_is_free": {"rev-vdW-DF2": [0.0, -0.1, -0.2], "r²SCAN+rVV10": [0.0, 0.0, 0.0], "optB88-vdW": [0.0, -0.1, -0.2], "RPBE": [-8.5, -7.6, -7.0], "range": [8.5, 7.6, 7.0], "range_without_RPBE": [0.0, 0.1, 0.2]}}}, "in_rev-vdW-DF2": {"apart": {"HCHO*": "C to 1 Ru; O to 2 Ru", "CH2*": "C to 3 Ru; H to 1 Ru", "O*": "O to 3 Ru"}, "along_the_path": {"before": {"eV_against_the_top_on_the_structures_mesh": -0.81, "parting_C1–O4_Å": 1.41, "bonded": "C to 1 Ru; O to 2 Ru"}, "top": {"eV_against_the_top_on_the_structures_mesh": 0.0, "parting_C1–O4_Å": 1.96, "bonded": "C to 1 Ru; O to 2 Ru"}, "after": {"eV_against_the_top_on_the_structures_mesh": -1.76, "parting_C1–O4_Å": 2.83, "bonded": "C to 3 Ru; H to 1 Ru; O to 3 Ru"}}, "at_the_top": {"bonds_to_the_slab_Å": {"C1–Ru(s)": [2.01], "O4–Ru(s)": [2.04, 2.06]}, "own_bonds_Å": {"C1–H2": 1.1, "C1–H3": 1.1}, "bader_charge_e": -0.79, "bader_charges_e": {"C1": -0.14, "H2": 0.09, "H3": 0.07, "O4": -0.81}, "work_function_eV": {"the_layer_alone": 5.68, "with_it": 5.54}, "wavenumbers_cm-1": "481i 126 165 289 467 521 625 681 961 1327 2972 3061", "to_the_nearest_spectators_Å": ["H2–F(l) 2.50", "H3–F(l) 3.19", "O4–P(l) 3.55"], "structure_Å": "C1 0.00 0.00 1.82; H2 0.43 -0.76 2.48; H3 -0.56 0.77 2.37; O4 -1.56 -1.10 1.38; Ru(s) 0.82 0.27 0.00; Ru(s) -1.86 0.30 -0.09; Ru(s) -0.53 -2.04 -0.11; F(l) 1.25 -3.08 2.97; F(l) 0.91 3.53 2.96; P(l) -4.67 0.38 2.20"}}, "doubts": ["The barrier to getting through the layer from the gas has no estimate here, and may be what limits this step."], "run_times": ["a search for a fragment's layers with the learned potential PET-MAD (96 atoms): 1,696 s on 16 vCPUs (AMD EPYC).", "anneals by molecular dynamics, and relaxations with a learned potential, and not DFT (76 atoms): 89 s on one shared H100.", "relaxations with a learned potential, and not DFT (76 atoms): 2 s on one shared H100.", "rev-vdW-DF2 relaxation of a slab in our DFT code, 4 runs (76 atoms): 71 to 138 s each on 16 vCPUs (AMD EPYC).", "rev-vdW-DF2 single point on a slab in our DFT code, with a search for lower electronic states, 3 runs (76 to 80 atoms): 54 to 393 s each on 16 vCPUs (AMD EPYC, Intel Xeon).", "a search for a fragment's poses with the learned potential PET-MAD (68 atoms): 86 s on 16 vCPUs (AMD EPYC).", "a search for a step's saddles with the learned potential PET-MAD, 2 runs (68 to 80 atoms): 395 to 1,120 s each on 16 vCPUs (AMD EPYC, Intel Xeon).", "a search for a fragment's poses among spectators with the learned potential PET-MAD (80 atoms): 344 s on 16 vCPUs (AMD EPYC).", "rev-vdW-DF2 search for a saddle and its ends in our DFT code, with the learned potential PET-MAD choosing the steps (80 atoms): 1,034 s on 16 vCPUs (Intel Xeon).", "r²SCAN+rVV10 single point on a slab in our DFT code, with a search for lower electronic states, 2 runs (76 to 80 atoms): 126 to 233 s each on 16 vCPUs (AMD EPYC).", "optB88-vdW single point on a slab in our DFT code, with a search for lower electronic states, 2 runs (76 to 80 atoms): 47 s each on 16 vCPUs (AMD EPYC).", "RPBE single point on a slab in our DFT code, with a search for lower electronic states, 2 runs (76 to 80 atoms): 32 to 49 s each on 16 vCPUs (AMD EPYC).", "rev-vdW-DF2 force constants of an adsorbate by finite differences in our DFT code (80 atoms): 324 s on 16 vCPUs (AMD EPYC)."]}